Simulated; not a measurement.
{"formula": "CuAuIn2Te4", "space_group": "I-4", "property": "Pockels effect", "method": {"name": "r²SCAN perturbation theory for χ⁽²⁾, the Raman tensors and the Born charges, and r²SCAN+rVV10 finite displacements for the vibrations at Γ, in a clamped cell at 0 K and at low optical frequency", "program": "The DFT code, with our own scripts for combining those by Veithen, Gonze and Ghosez's formula", "known_error": "The error of these figures isn't known, since our tests against measurement counted no such run."}, "notes": ["Copper's filled 3d levels lie too high in r²SCAN, which often makes the gap far too narrow, so the electrons' response may be several times too large.", "The remaining notes are on the crystal's structure and ground state.", "r²SCAN+rVV10 puts Cu's and Ag's filled d levels too high, so such a compound's gap is typically 0.6 to 1.1 eV too narrow, and can close."], "caution": "Some of these results are doubtful; see the notes after them.", "values": {"largest_r_pm_per_V": null, "largest_n3r_pm_per_V": null, "largest_n3r_over_the_permittivity_along_the_field_pm_per_V": null}, "structure": {"cell": {"a": 6.293, "c": 12.62}, "sites": [["Cu", "2a", 0, 0, 0], ["Au", "2c", 0, 0.5, 0.25], ["In", "2b", 0, 0, 0.5], ["In", "2d", 0, 0.5, 0.75], ["Te", "8g", 0.2267, 0.2386, 0.1202]], "relaxed_in": "r²SCAN+rVV10", "starting_structure": "a calculated one from the Open Quantum Materials Database"}, "ground_state": {"method": "r²SCAN+rVV10", "program": "dft", "energy_above_hull_meV_per_atom": 25, "magnetic_order": "none"}, "notes_on_the_results": {"notes": ["This run failed a check, so its figures are only in these notes, as calculated, and aren't given as values. In r²SCAN+rVV10 the gap is only 0.09 eV, under our limit of 0.3 eV, below which a response of third order may be far off. In r²SCAN+rVV10 the least direct gap is only 0.09 eV, under our limit of 0.7 eV, below which a response of third order depends strongly on the gap, and may not be converged. In r²SCAN+rVV10 the gap is only 0.09 eV, under our limit of 0.1 eV, below which the response to a field may not be converged.", "The electrons' response keeps r²SCAN's own gap, which is about 0.1 eV on its k-mesh, though a mesh can miss the band edges. The cell is clamped, as above its acoustic resonances, so the part that a piezoelectric strain adds is left out.", "r in pm/V, with its electrons' and its ions' parts in brackets, and x, y and z along a, b and c: r₄₁ = −16.1 (−15.4, −0.69), r₆₃ = −14.0 (−14.5, +0.53), r₁₃ = +1.03 (+1.15, −0.12), r₅₁ = +0.94 (+1.22, −0.28), and symmetry gives the rest.", "The largest coefficient for any polarisation of the light and direction of the field is 17.9 pm/V, for light polarised at θ = 52° from z and φ = −43° from x, and a field at θ = 61° from z and φ = −44° from x. The clamped permittivity along that field is 18.4.", "Of that coefficient, taken as positive, the electrons give +17.5 pm/V and the ions +0.42. The ions' largest parts come from the vibrations at 27 cm⁻¹ (+1.14 pm/V, with its kinetic energy 50% on Au, 30% on Te and 12% on In) and 166 cm⁻¹ (−0.62 pm/V, with 52% on Te and 48% on In).", "The electrons' refractive index n at low frequency is 3.911 for light polarised across c and 3.793 along it. A field E changes the refractive index n by −n³rE/2.", "The product n³r reaches 1035 pm/V, for about the same light and field as r.", "The ratio of n³r to the clamped permittivity along the field reaches 56.6 pm/V, for about the same light and field as r.", "Spin–orbit coupling, which this response leaves out, closes the crystal's calculated gap, and if it closes the real one these values don't hold."]}, "run_times": {"this_property": ["r²SCAN DFPT Raman tensors and χ⁽²⁾ with their ground state (8 atoms, 4×4×4 k-mesh, 8×8×8 k-mesh for the density and further k-points of its own for the field's response): 17 min on 16 vCPUs (AMD EPYC).", "r²SCAN+rVV10 finite-difference Γ-point phonons with their ground state (8 atoms, 144 k-points): 1.7 min on 16 vCPUs (AMD EPYC).", "r²SCAN DFPT permittivity and Born charges with their ground state (8 atoms, 144 k-points, 8×8×8 k-mesh for the density and further k-points of its own for the field's response): 2.5 min on 16 vCPUs (AMD EPYC).", "Together these used 5.7 vCPU-hours."]}}